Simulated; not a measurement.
{"formula": "Mn3Ga", "space_group": "P6_3/mmc", "property": "a calculation that gave no result", "of": {"calculation": "magnetocrystalline anisotropy", "settings": {"functional": "r2SCAN", "self-consistent": false}}, "method": {"name": "magnetocrystalline anisotropy, for the crystal as relaxed in r²SCAN", "program": "dft"}, "notes": ["The remaining notes are on the crystal's structure and ground state.", "r²SCAN can give a metal moments that are too large, or that the real one lacks, and can choose the wrong order.", "r²SCAN's large moments on Mn made several metals' volumes over 5% too large in our tests."], "caution": "The crystal's structure or ground state is in some doubt; see the notes after the results.", "structure": {"cell": {"a": 5.526, "c": 4.394}, "sites": [["Mn", "6h", 0.8334, 0.6668, 0.25], ["Ga", "2c", "1/3", "2/3", 0.25]], "relaxed_in": "r²SCAN", "starting_structure": "a calculated one from the Materials Project"}, "ground_state": {"method": "r²SCAN", "program": "dft", "energy_above_hull_meV_per_atom": 0, "magnetic_order": "ferrimagnetic"}, "notes_on_the_results": {"notes": ["The anisotropy is not settled, since the spins' response to spin–orbit coupling comes out unstable. An unstable response may be the method's fault, or the calculated collinear order may be no minimum.", "The remaining notes are on the crystal's structure and ground state.", "A non-collinear magnetic order, of which none was calculated, is likely to be lower.", "In its magnetic order, a distortion strains the crystal by up to 2.4% and shifts atoms by up to 0.09 Å, which is averaged out in the structure that is given."]}, "run_times": {"this_calculation": ["r²SCAN single point with force-theorem magnetic anisotropy, stopped by an error, 3 runs (8 atoms, 441 k-points, spin-polarised): 24 to 48 s each on 16 vCPUs (AMD EPYC), summing to 1.8 min."]}}